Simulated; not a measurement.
{"material": "amorphous SiO₂/largely crystalline HfO₂ with an oxide layer of 50% Dy and 50% W", "family": "dipole layers between amorphous silica and largely crystalline hafnia", "design": {"dopant": "Dy", "codopant": "W", "share": 50}, "added_cations_1e14_per_cm2": {"Dy": 3.63, "W": 3.63}, "method": "Learned potentials made this structure. NEP89 quenched the two films, and PET-MAD relaxed them, and then, with every mass set to 25 u, melted the middle of the stack at 5000 K, held it at 3200 K for 4.5 ps, cooled it to 1400 K in 9 ps and then to 100 K, and relaxed it. r²SCAN in our DFT code at 500 eV (PAW, Γ point, dipole correction) then relaxed it for up to 12 steps, towards 0.12 eV/Å. Atoms tagged 0 stayed where the potentials put them, and those tagged 2 moved as one body. The undoped stacks' and crystalline oxides' values were calculated beforehand in our DFT code, with the same PAW files. A threshold shift is the vacuum step of a blank, which is the same stack with a layer of HfO₂, less this stack's. The learned potential is poor for open 4f shells, so it melted Y in place of Dy, and only the DFT relaxation tells the two apart. There Dy is trivalent, with its 4f electrons held in the core, so their levels are left out of the gap.", "check_against_measurements": "This method missed its check: for six elements, differences between mean shifts were 0.32 V off, where 0.25 was allowed and predicting no change gives 0.44. That supports a large change's direction, and not its size. The other quantities are unchecked. Measured with Dy alone, in other stacks: about −0.25 V from a 1 nm cap, of which an unknown share reached the interface (Van Elshocht et al., Journal of Vacuum Science and Technology B 27, 209, 2009). No measured shift was compared for W.", "limits": "There is no silicon channel, gate metal or fixed charge, and the layer was put at the interface by hand. The potentials have no explicit long-range electrostatics. PET-MAD's energies favour large dipoles more than r²SCAN's do, so it probably exaggerates differences between layers. The slab's free faces can set its gap. The melt's height is fixed by an assumed volume for each oxide, which the added thickness mostly repeats.", "note": "This is one small glass. Its step scatters from glass to glass by 0.6 to 1.2 V, depending on the layer, so only the mean of many is a prediction. A state's shares are as our DFT code divides it among the atoms, and another division would give other shares.", "caution": "Some of these results are doubtful; see the notes after them.", "zero_of_the_shifts": "The blank only adds HfO₂ to HfO₂, which should shift nothing, yet its vacuum step lies 0.26 ± 0.05 V from that of the stack with no layer, for an unknown cause. So the zero of these shifts is unsure by about that much, and those from the blank were mostly more negative than the measured ones.", "threshold_shift_of_all_cells_V": {"mean": -0.297, "standard_error": 0.073, "cells": 128, "mean_from_the_stack_with_no_layer": -0.032}, "r2SCAN": {"vacuum_step_hafnia_less_silica_eV": -1.174, "slab_gap_eV": 3.786, "highest_filled_state_shares": {"Si": 0.0, "O": 0.95, "Hf": 0.04, "Dy": 0.0, "W": 0.0}, "lowest_empty_state_shares": {"Si": 0.0, "O": 0.39, "Hf": 0.04, "Dy": 0.03, "W": 0.53}, "threshold_shift_V": -0.968, "largest_force_left_eV_per_angstrom": 0.118, "dopants": {"Dy": {"effective_coordination_number": 5.68, "oxygen_bond_angstrom": 2.275, "share_of_its_oxygens_on_Si": 0.33, "share_of_its_oxygens_on_Hf": 0.24}, "W": {"effective_coordination_number": 4.22, "oxygen_bond_angstrom": 1.804, "share_of_its_oxygens_on_Si": 0.06, "share_of_its_oxygens_on_Hf": 0.39}}, "Si_O_Si_bridges": 45, "oxygens_on_one_Si": 6, "O_O_bonds": 0}, "structure_from_the_learned_potentials": {"cell_angstrom": [10.5, 10.5, 30.0], "elements": "Si Si O O O Si O Si Si O O Si O O Si O O O O O O Si O O Si Si Si Si O O O Si O O O O Si O Si O O O O O Si O O O Si O O Si O Si O O Si O O O Si O Si O O O O O Si O Si O Hf O Hf O O O O O O O O O Hf Hf Hf Hf O O O O O O O Hf Hf Hf O O O O O Hf Hf O O O O Hf O Hf O O O Hf O Hf Hf O Hf O O Hf O O O O Hf Hf Hf O Hf O O O O O Hf O Hf O O O O O Dy O Dy O O W O O O O W O O O O O O O W Dy O O Dy W", "tags": "11010011101110000100101101000010011000100000001101111100010111110011101111111111112121212122211211222122222122221212212212121221212111212111122211111111111111111111111111", "positions_angstrom": [[1.197, 6.71, 13.633], [5.705, 7.531, 9.471], [6.332, 1.3, 5.176], [3.744, 4.243, 12.128], [5.314, 8.679, 8.383], [4.929, 1.329, 6.029], [4.278, 1.797, 11.513], [7.444, 3.715, 10.408], [1.663, 9.586, 13.278], [9.841, 3.925, 6.903], [5.816, 3.895, 10.599], [8.572, 1.257, 11.401], [1.333, 3.296, 11.442], [1.359, 10.039, 5.422], [8.41, 9.022, 7.37], [3.289, 8.158, 5.603], [5.456, 6.79, 6.399], [8.194, 4.499, 11.582], [3.045, 9.826, 7.615], [9.927, 9.384, 6.941], [4.486, 6.622, 9.994], [8.284, 3.799, 7.364], [2.065, 1.166, 10.14], [8.414, 1.756, 12.934], [10.483, 0.13, 6.068], [9.443, 8.481, 12.887], [7.74, 1.018, 5.95], [6.879, 6.454, 7.093], [4.402, 2.863, 6.11], [0.426, 1.409, 6.938], [10.081, 1.425, 10.899], [3.821, 6.833, 6.382], [3.861, 0.31, 5.339], [7.691, 3.411, 14.859], [10.192, 3.936, 14.37], [8.003, 7.577, 6.765], [0.567, 2.962, 7.329], [3.082, 6.84, 7.86], [0.86, 2.215, 10.335], [7.867, 2.301, 6.937], [8.279, 9.181, 8.962], [9.19, 0.723, 5.196], [6.716, 6.516, 8.713], [3.444, 5.372, 5.755], [4.472, 10.071, 8.389], [1.948, 3.514, 6.755], [6.518, 1.107, 14.8], [4.213, 10.29, 9.962], [2.856, 9.693, 5.985], [10.103, 7.011, 13.417], [7.546, 2.092, 10.518], [3.45, 5.796, 9.055], [6.464, 8.251, 10.683], [7.185, 2.194, 13.869], [8.104, 3.951, 8.956], [0.556, 2.949, 8.947], [3.469, 4.04, 6.705], [9.214, 1.229, 15.746], [7.447, 10.14, 6.732], [8.898, 7.924, 11.429], [4.958, 3.22, 11.799], [2.798, 7.459, 17.116], [2.271, 4.598, 11.547], [1.593, 5.56, 12.622], [3.98, 4.497, 8.21], [5.157, 0.792, 7.563], [2.31, 5.311, 10.086], [8.044, 10.257, 11.339], [3.306, 0.613, 11.012], [7.414, 4.981, 6.669], [7.946, 8.882, 10.528], [2.748, 10.256, 12.26], [7.733, 6.49, 20.65], [9.73, 5.368, 20.536], [7.656, 1.175, 20.687], [0.963, 2.397, 16.328], [0.651, 10.451, 18.968], [7.66, 7.813, 19.159], [4.356, 10.322, 19.249], [5.5, 2.515, 17.688], [5.935, 5.394, 20.806], [9.381, 2.619, 21.16], [2.405, 9.586, 24.816], [5.989, 7.862, 21.186], [2.403, 2.901, 23.29], [2.424, 3.772, 19.449], [5.902, 8.15, 23.296], [9.371, 9.189, 19.196], [4.153, 6.747, 22.81], [5.726, 2.652, 20.917], [9.404, 9.582, 24.82], [7.652, 9.269, 23.003], [2.402, 1.525, 24.763], [9.406, 7.881, 21.126], [8.676, 6.128, 15.811], [4.155, 0.236, 24.388], [2.465, 9.175, 19.329], [9.298, 3.749, 19.386], [2.403, 6.776, 24.765], [0.653, 9.269, 23.0], [0.656, 6.748, 22.809], [5.902, 3.012, 13.135], [0.653, 4.019, 22.997], [5.903, 2.902, 23.29], [7.654, 0.235, 24.389], [2.401, 4.334, 24.817], [7.651, 6.749, 22.81], [2.26, 5.397, 20.683], [4.152, 1.498, 22.806], [7.654, 5.485, 24.389], [0.656, 1.497, 22.805], [9.403, 2.901, 23.29], [9.35, 3.812, 17.284], [5.904, 4.33, 24.819], [5.937, 0.07, 21.073], [4.153, 5.485, 24.391], [7.654, 1.497, 22.806], [5.983, 9.092, 19.595], [0.654, 5.485, 24.388], [9.404, 6.772, 24.763], [0.636, 1.228, 20.646], [4.154, 4.02, 23.002], [2.444, 7.921, 21.137], [9.403, 8.151, 23.294], [2.371, 0.068, 20.832], [4.156, 9.272, 22.999], [9.403, 1.521, 24.759], [1.267, 6.139, 15.165], [2.404, 8.152, 23.293], [4.152, 1.21, 20.748], [0.654, 0.236, 24.386], [4.233, 7.84, 19.266], [4.164, 6.403, 20.643], [3.838, 1.756, 15.879], [5.903, 9.579, 24.824], [5.615, 10.367, 17.048], [9.404, 4.332, 24.817], [2.457, 2.646, 21.183], [6.054, 3.941, 19.219], [9.431, 0.101, 20.798], [0.689, 6.743, 20.74], [5.904, 1.52, 24.757], [7.654, 4.02, 23.0], [5.9, 6.771, 24.765], [2.747, 10.301, 17.433], [3.446, 2.07, 18.925], [8.554, 5.176, 13.552], [0.194, 9.464, 12.553], [7.641, 9.935, 15.814], [3.772, 4.994, 15.939], [6.223, 5.011, 17.121], [2.384, 5.878, 16.585], [9.379, 9.415, 17.194], [0.725, 7.935, 19.132], [7.698, 2.546, 19.218], [2.118, 8.002, 13.463], [9.86, 2.927, 15.82], [7.73, 5.067, 19.174], [6.429, 5.82, 14.424], [0.621, 2.765, 19.256], [1.493, 10.253, 14.693], [7.58, 10.312, 19.136], [4.165, 4.804, 19.133], [8.419, 8.954, 13.999], [6.955, 6.303, 16.056], [5.376, 3.394, 15.714], [6.555, 7.996, 16.377], [1.57, 4.984, 17.912], [0.673, 0.133, 16.604], [4.257, 0.952, 17.403]]}, "structure_after_r2SCAN": {"cell_angstrom": [10.5, 10.5, 30.0], "elements": "Si Si O O O Si O Si Si O O Si O O Si O O O O O O Si O O Si Si Si Si O O O Si O O O O Si O Si O O O O O Si O O O Si O O Si O Si O O Si O O O Si O Si O O O O O Si O Si O Hf O Hf O O O O O O O O O Hf Hf Hf Hf O O O O O O O Hf Hf Hf O O O O O Hf Hf O O O O Hf O Hf O O O Hf O Hf Hf O Hf O O Hf O O O O Hf Hf Hf O Hf O O O O O Hf O Hf O O O O O Dy O Dy O O W O O O O W O O O O O O O W Dy O O Dy W", "tags": "11010011101110000100101101000010011000100000001101111100010111110011101111111111112121212122211211222122222122221212212212121221212111212111122211111111111111111111111111", "positions_angstrom": [[1.36, 6.854, 13.61], [5.729, 7.546, 9.48], [6.332, 1.3, 5.176], [3.769, 4.246, 12.129], [5.314, 8.679, 8.383], [4.929, 1.329, 6.029], [4.464, 1.852, 11.468], [7.493, 3.8, 10.428], [1.812, 9.712, 13.264], [9.841, 3.925, 6.903], [5.878, 4.023, 10.627], [8.632, 1.314, 11.395], [1.297, 3.387, 11.47], [1.359, 10.039, 5.422], [8.41, 9.022, 7.37], [3.289, 8.158, 5.603], [5.456, 6.79, 6.399], [8.289, 4.606, 11.549], [3.045, 9.826, 7.615], [9.927, 9.384, 6.941], [4.501, 6.641, 9.994], [8.284, 3.799, 7.364], [2.183, 1.325, 10.164], [8.558, 1.819, 12.929], [10.483, 0.13, 6.068], [9.591, 8.654, 12.908], [7.74, 1.018, 5.95], [6.879, 6.454, 7.093], [4.402, 2.863, 6.11], [0.426, 1.409, 6.938], [10.138, 1.429, 10.868], [3.821, 6.833, 6.382], [3.861, 0.31, 5.339], [7.906, 3.666, 14.732], [10.376, 4.201, 14.232], [8.003, 7.577, 6.765], [0.567, 2.962, 7.329], [3.082, 6.84, 7.86], [0.902, 2.28, 10.353], [7.867, 2.301, 6.937], [8.279, 9.181, 8.962], [9.19, 0.723, 5.196], [6.716, 6.516, 8.713], [3.444, 5.372, 5.755], [4.472, 10.071, 8.389], [1.948, 3.514, 6.755], [6.785, 1.377, 14.917], [4.241, 10.318, 9.954], [2.856, 9.693, 5.985], [10.272, 7.192, 13.422], [7.579, 2.184, 10.585], [3.472, 5.808, 9.054], [6.512, 8.249, 10.693], [7.374, 2.381, 13.849], [8.104, 3.951, 8.956], [0.556, 2.949, 8.947], [3.469, 4.04, 6.705], [9.515, 1.53, 15.731], [7.447, 10.14, 6.732], [8.96, 8.047, 11.497], [5.048, 3.3, 11.816], [3.296, 7.645, 16.914], [2.303, 4.644, 11.557], [1.702, 5.697, 12.589], [3.98, 4.497, 8.21], [5.157, 0.792, 7.563], [2.337, 5.313, 10.077], [8.038, 10.337, 11.303], [3.423, 0.723, 11.002], [7.414, 4.981, 6.669], [7.974, 8.931, 10.547], [2.879, 10.41, 12.27], [8.14, 6.816, 20.604], [10.133, 5.709, 20.468], [8.048, 1.508, 20.647], [1.314, 2.719, 16.151], [1.041, 10.79, 18.966], [8.072, 8.148, 19.138], [4.709, 10.635, 19.272], [5.876, 2.744, 17.695], [6.35, 5.715, 20.754], [9.785, 2.966, 21.109], [2.818, 9.912, 24.778], [6.381, 8.184, 21.132], [2.815, 3.228, 23.252], [2.825, 4.105, 19.418], [6.315, 8.477, 23.258], [9.771, 9.522, 19.196], [4.566, 7.073, 22.772], [6.132, 2.974, 20.878], [9.817, 9.908, 24.783], [8.065, 9.595, 22.965], [2.815, 1.852, 24.725], [9.826, 8.216, 21.086], [8.964, 6.336, 15.77], [4.568, 0.562, 24.35], [2.842, 9.519, 19.35], [9.703, 4.086, 19.318], [2.816, 7.102, 24.728], [1.066, 9.595, 22.962], [1.069, 7.074, 22.771], [6.024, 3.119, 13.137], [1.066, 4.345, 22.96], [6.316, 3.228, 23.253], [8.067, 0.561, 24.351], [2.814, 4.66, 24.779], [8.064, 7.075, 22.772], [2.663, 5.729, 20.65], [4.565, 1.824, 22.769], [8.066, 5.812, 24.351], [1.068, 1.823, 22.767], [9.816, 3.228, 23.252], [9.698, 4.089, 17.201], [6.317, 4.656, 24.782], [6.341, 0.394, 21.028], [4.566, 5.812, 24.353], [8.067, 1.824, 22.768], [6.374, 9.428, 19.537], [1.067, 5.811, 24.35], [9.816, 7.098, 24.725], [1.024, 1.577, 20.618], [4.566, 4.346, 22.964], [2.846, 8.253, 21.108], [9.816, 8.478, 23.256], [2.752, 0.413, 20.844], [4.569, 9.598, 22.961], [9.816, 1.848, 24.721], [1.504, 6.313, 15.142], [2.817, 8.478, 23.255], [4.544, 1.548, 20.728], [1.067, 0.562, 24.348], [4.616, 8.154, 19.214], [4.573, 6.73, 20.598], [4.2, 1.966, 15.872], [6.315, 9.906, 24.787], [5.976, 10.579, 17.138], [9.817, 4.658, 24.78], [2.87, 2.99, 21.147], [6.463, 4.264, 19.178], [9.822, 0.44, 20.783], [1.098, 7.066, 20.701], [6.317, 1.846, 24.72], [8.067, 4.346, 22.962], [6.313, 7.097, 24.728], [3.107, 10.555, 17.425], [3.787, 2.36, 18.882], [8.702, 5.413, 13.456], [0.342, 9.612, 12.529], [7.97, 10.212, 15.889], [4.049, 5.106, 15.837], [6.552, 5.247, 17.088], [2.73, 6.09, 16.487], [9.769, 9.749, 17.19], [1.145, 8.257, 19.086], [8.109, 2.88, 19.174], [2.282, 8.137, 13.397], [10.177, 3.216, 15.721], [8.13, 5.404, 19.108], [6.692, 6.146, 14.388], [1.02, 3.1, 19.207], [1.668, 10.369, 14.686], [7.988, 10.652, 19.098], [4.568, 5.11, 19.109], [8.618, 9.172, 14.042], [7.26, 6.566, 16.031], [5.708, 3.608, 15.713], [6.94, 8.25, 16.461], [1.944, 5.307, 17.905], [1.032, 0.464, 16.598], [4.621, 1.209, 17.417]]}, "notes_on_the_results": {"known_limit": "Where our DFT code holds a lanthanide's 4f shell in the core, it uses pslibrary's PAW files with an added f projector. That projector was set by agreement with VASP, so a repeat in VASP isn't wholly independent. "}, "run_times": ["melt and quench of 2 cells with the learned potential PET-MAD, 64 runs (170 atoms): 2,054 to 5,430 s each on 4 vCPUs (AMD EPYC, Intel Xeon).", "r²SCAN relaxation in our DFT code, 128 runs (170 atoms): 115 to 960 s each on 16 vCPUs (AMD EPYC, Intel Xeon).", "HSE06 single point in our DFT code, 4 runs (170 atoms): 704 to 1,156 s each on 16 vCPUs (AMD EPYC, Intel Xeon)."]}